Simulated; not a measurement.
{"formula": "Li4Ni7O14", "space_group": "P-1", "property": "relaxed structure and formation energy", "method": {"name": "r²SCAN+U (U = 2.4 eV on Ni)", "program": "dft", "known_error": "On oxides and halides with a U in our tests, it missed measured formation enthalpies by 0.03 eV per atom and volumes by 1% on average. Its competing phases and elements may have used any of our builds. Put on one zero, their energies agreed within 0.13 meV per atom in nine of ten, but about one magnetic run in fifty ended in another state."}, "notes": ["A learned potential took the relaxation's first steps, and DFT finished it. No distortion of lower symmetry was looked for, except any that an order of spins or orbitals brings, so the crystal may be unstable against one.", "The hull is built from a list of measured and predicted phases of these elements, in the same method. Most of those were relaxed by a learned potential and then loosely by DFT, which in a few left the potential's cell as it was.", "The energies of the metals with a U, and of O₂, F₂ and Cl₂, each have a shift that is fitted to measured formation enthalpies.", "A label such as Li1 counts that element's sites, in the structure's order.", "The formation energy is relative to bcc Li, Ni's fitted energy and O₂'s fitted energy.", "In our tests on oxides, the gap in r²SCAN with a U missed measured ones by 0.5 eV on average, and was about as often too wide as too narrow.", "r²SCAN+U can choose the wrong magnetic order, or give one to a crystal that really has none."], "caution": "Some of these results are doubtful; see the notes after them.", "values": {"formation_energy_eV_per_atom": -1.239, "energy_above_hull_meV_per_atom": 39, "band_gap_eV": 0.91, "gap_is_direct": false, "least_direct_gap_eV": 0.93, "density_g_per_cm3": 4.76, "volume_Å3_per_atom": 9.25, "magnetic_order": "antiferromagnetic", "kind_of_order_is_decided_in_this_method": true, "net_moment_μB_per_formula_unit": 0.0, "dimensions_of_bonding": 3, "is_polar": false, "nearest_neighbours_Å": {"Ni–O": 1.84, "Li–O": 2.05}, "neighbours": {"Li1 and Li2": "6 O at 2.05 to 2.17 Å [LiO₆ octahedron, angles 79 to 104°]", "Ni1 and Ni2": "6 O at 1.85 to 1.88 Å [NiO₆ octahedron, angles 83 to 99°]", "Ni3 and Ni4": "6 O at 1.84 to 2.10 Å [NiO₆ octahedron, uneven bonds, angles 81 to 102°]", "O1 and O7": "3 Ni at 1.84 to 2.10 Å and 2 Li at 2.05 to 2.13 Å", "O2, O3 and O5": "3 Ni at 1.85 to 2.02 Å and 2 Li at 2.09 to 2.17 Å", "O4 and O6": "3 Ni at 1.86 to 1.97 Å and 1 Li at 2.09 to 2.11 Å"}, "shortest_distances_of_other_pairs_Å": {"Ni–Ni": 2.76, "Li–Li": 2.8, "Li–Ni": 2.88}, "lowest_mixture_of_other_formulas": [{"formula": "LiNi2O4", "space_group": "P4_332", "share_of_atoms": 0.815, "formation_energy_eV_per_atom": -1.234, "structure_is_from": "the Materials Project"}, {"formula": "Li2NiO3", "space_group": "C2/m", "share_of_atoms": 0.131, "formation_energy_eV_per_atom": -1.604, "structure_is_from": "the Materials Project"}, {"formula": "Ni7O8", "space_group": "Fm-3m", "share_of_atoms": 0.054, "formation_energy_eV_per_atom": -1.166, "structure_is_from": "our own calculations"}], "energy_above_that_mixture_meV_per_atom": 39}, "structure": {"cell": {"a": 4.888, "b": 6.388, "c": 7.582, "alpha": 87.72, "beta": 79.53, "gamma": 83.7}, "sites": [["Li", "2i", 0.0746, 0.8572, 0.3598], ["Li", "2i", 0.2225, 0.5753, 0.0746], ["Ni", "1a", 0, 0, 0], ["Ni", "2i", 0.1386, 0.7118, 0.7201], ["Ni", "2i", 0.288, 0.4242, 0.4311], ["Ni", "2i", 0.4312, 0.1384, 0.1435], ["O", "2i", 0.0128, 0.4558, 0.6743], ["O", "2i", 0.0878, 0.266, 0.054], ["O", "2i", 0.1651, 0.1681, 0.3775], ["O", "2i", 0.2236, 0.9775, 0.7723], ["O", "2i", 0.3079, 0.8857, 0.0958], ["O", "2i", 0.3725, 0.6884, 0.4945], ["O", "2i", 0.4504, 0.6062, 0.8209]], "relaxed_in": "r²SCAN+U (U = 2.4 eV on Ni)", "before_relaxation": {"source": "a calculated one from the Materials Project", "space_group": "P-1", "cell": {"a": 4.92, "b": 6.432, "c": 7.655, "alpha": 87.8, "beta": 79.38, "gamma": 83.73}, "sites": [["Li", "2i", 0.0722, 0.8573, 0.3589], ["Li", "2i", 0.2203, 0.5743, 0.0734], ["Ni", "1a", 0, 0, 0], ["Ni", "2i", 0.1403, 0.7116, 0.7189], ["Ni", "2i", 0.2874, 0.4238, 0.4314], ["Ni", "2i", 0.4299, 0.138, 0.1445], ["O", "2i", 0.0142, 0.4557, 0.674], ["O", "2i", 0.0875, 0.2662, 0.0553], ["O", "2i", 0.1613, 0.1674, 0.3796], ["O", "2i", 0.2256, 0.9772, 0.7724], ["O", "2i", 0.3063, 0.8846, 0.0964], ["O", "2i", 0.3739, 0.6895, 0.4932], ["O", "2i", 0.4523, 0.6056, 0.8192]]}}, "notes_on_the_results": {"notes": ["Through its 6 O, Li1 shares edges with 2 Li and 6 Ni, and corners with 6 Ni. Through its 6 O, Li2 shares edges with 3 Li and 6 Ni, and corners with 6 Ni. Through their 6 O, Ni1 and Ni2 each share edges with 4 Li and 6 Ni, and corners with 2 Li. Through its 6 O, Ni3 shares edges with 3 Li and 6 Ni, and corners with 4 Li. Through its 6 O, Ni4 shares edges with 3 Li and 6 Ni, and corners with 5 Li.", "No other structure of this formula was found to lie lower.", "In rougher runs, whose k-points may differ, another magnetic order lies only 2.6 meV per magnetic atom above the one that is given, and has a gap in r²SCAN+U that is about 0.4 eV narrower.", "Occupations of the d shells' natural orbitals, out of 1 for each spin, with U = 2.4 eV on Ni: Ni1, 1.00, 0.99 × 2, 0.55, 0.52 in both spins; Ni2, majority 1.00 × 2, 0.99, 0.54, 0.53 and minority 1.00, 0.99 × 2, 0.54, 0.52; Ni3, majority 1.00 × 2, 0.99 × 2, 0.59 and minority 0.99 × 3, 0.37, 0.24; Ni4, majority 1.00, 0.99 × 3, 0.59 and minority 1.00, 0.99 × 2, 0.37, 0.24.", "The electrons with a U may settle in several states, and this is the lowest that a search found in this cell.", "The band gap is indirect, from Γ to a point near k = (0.28, −0.14, 0.3). The least direct gap lies at a point near k = (0.27, −0.13, 0.33). Here k is in the reciprocal axes of the conventional cell."]}, "run_times": {"relaxation_and_ground_state": ["The learned potential PET-OMat, first guess at the structure, which DFT may not use (25 atoms): 11 s on 4 vCPUs (AMD EPYC).", "r²SCAN+U single point, 47 runs: from 12 s (25 atoms, 40 k-points, spin-polarised) to 98 s (50 atoms, 45 k-points, spin-polarised, light settings) on 16 vCPUs (Intel Xeon), summing to 34 min.", "r²SCAN+U single point, 2 runs (25 atoms, 24 k-points, spin-polarised, light settings): 27 to 37 s each on 4 vCPUs (Intel Xeon).", "r²SCAN+U search for the lowest filling of the orbitals, 3 runs (25 atoms, 12 k-points, spin-polarised, light settings): 66 s to 4.5 min each on 4 vCPUs (Intel Xeon), summing to 7.6 min.", "r²SCAN+U relaxation (25 atoms, 90 k-points, spin-polarised, 7 steps): 66 s on 16 vCPUs (Intel Xeon).", "r²SCAN+U single point with band energies, 3 runs (25 atoms, 168 k-points, spin-polarised): from 69 s (bands at 15 k-points) to 2.5 min (bands at 299 k-points) on 16 vCPUs (Intel Xeon), summing to 5.7 min.", "Together these used 11 vCPU-hours."]}}